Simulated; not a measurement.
{"formula": "Na2PaTi2S6", "space_group": "C2/m", "property": "band gap", "method": {"name": "HSE06, without phonons or spin–orbit coupling", "program": "The DFT code, with its own PAW data", "known_error": "We have no test on such magnets, and in our tests on four magnetic dioxides of actinides HSE06 missed the measured gap by 0.3 eV on average."}, "notes": ["HSE06 can hold up moments and open a false gap in a compound that is really a metal, as many with one d electron or a mixed valence are.", "HSE06 with spin–orbit coupling isn't set up here for magnets.", "Spin–orbit coupling, which is left out, splits a partly filled f shell, and may change this gap markedly.", "The remaining notes are on the crystal's structure and ground state.", "Few compounds of Pa have been made, so a missing competing phase is likelier than usual.", "A partly filled 5f shell has several states in r²SCAN, and a calculation can end in one that is up to 0.1 eV per atom above the lowest, with another gap and another ranking of the magnetic orders.", "r²SCAN puts the filled 5f levels of protactinium too high and the empty ones too low, which can close a gap.", "Without a U, r²SCAN can turn an insulating sulfide or selenide with moments into a metal, as r²SCAN did GaV₄S₈ in our tests, though most such metals had no gap in HSE06 either.", "r²SCAN can give a metal moments that are too large, or that the real one lacks, and can choose the wrong order."], "caution": "The crystal's structure or ground state is in some doubt; see the notes after the results.", "structure": {"cell": {"a": 6.349, "b": 11.126, "c": 7.071, "beta": 107.45}, "sites": [["Na", "4g", 0, 0.1645, 0], ["Pa", "2c", 0, 0, 0.5], ["Ti", "4h", 0, 0.3328, 0.5], ["S", "4i", 0.2788, 0, 0.2853], ["S", "8j", 0.2439, 0.175, 0.7142]], "relaxed_in": "r²SCAN", "starting_structure": "a calculated one from the Alexandria database"}, "values": {"band_gap_eV": 0.78, "gap_type": null, "least_direct_gap_eV": null, "band_gap_with_spin_orbit_eV": null}, "ground_state": {"method": "r²SCAN", "program": "dft", "energy_above_hull_meV_per_atom": 22, "band_gap_eV": 0.0, "band_gap_with_spin_orbit_eV": 0.0, "magnetic_order": "antiferromagnetic", "kind_of_order_is_decided_in_this_method": false}, "notes_on_the_results": {"notes": ["The band edges were sought over the whole zone, but the least direct gap wasn't.", "HSE06's state is the lowest that the DFT code found in a search among other orbitals, spin states and valences, in the ground state's cell and magnetic order.", "It lies 9.3 meV per atom below the state that HSE06 reaches without a search, which over the whole zone has no gap, or one under 0.05 eV.", "Atoms of Ti whose moments are alike in size in r²SCAN, at about 0.92 μB, have from 0.95 to 1.22 μB in it.", "Its electrons have less symmetry than the structure, which wasn't relaxed in that state.", "A distortion would probably widen the gap.", "The search can miss a lower state, and doesn't try orders of the charges or orbitals that need a larger cell.", "The gap is from a k-mesh of 45 points, and changes by under 1% on one of 112.", "The structure was relaxed as a metal's, since r²SCAN leaves it no gap.", "The remaining notes are on the crystal's structure and ground state.", "The ground state's moments on protactinium are the spins alone, without the orbital moments that spin–orbit coupling brings. The real moments on protactinium, and their order, may be quite different, or they may vanish.", "The magnetic order is undecided, since the lowest states are too close to rank with confidence."]}, "run_times": {"this_property": ["HSE06 single point (22 atoms, 45 k-points, spin-polarised): 85 s on 16 vCPUs (Intel Xeon).", "HSE06 search for a lower state of the electrons (22 atoms, 45 k-points, spin-polarised): 54 min on 16 vCPUs (Intel Xeon).", "HSE06 single point with a search for the band edges (22 atoms, 45 k-points, spin-polarised): 87 s on 16 vCPUs (Intel Xeon).", "HSE06 single point with a search for the band edges, on a denser k-mesh (22 atoms, 112 k-points, spin-polarised): 4.1 min on 16 vCPUs (Intel Xeon).", "HSE06 single point, repeated for the band edges of the state without a search (22 atoms, 45 k-points, spin-polarised): 2.0 min on 16 vCPUs (Intel Xeon).", "HSE06 single point for the band edges of the state without a search (22 atoms, 45 k-points, spin-polarised): 77 s on 16 vCPUs (Intel Xeon).", "Together these used 17 vCPU-hours."]}}